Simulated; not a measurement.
{"formula": "Tl3Ca2NpSe6", "space_group": "C2/m", "property": "Mössbauer parameters", "of": {"nucleus": "237Np"}, "method": {"name": "r²SCAN+rVV10", "program": "dft", "known_error": "In our tests its isomer shifts missed 6 measured ones by 6 mm/s on average, of a range of 92."}, "notes": ["The parameters are for atoms at rest. They are calculated with harder PAW data than usual. Velocities are for the γ ray of 59.54 keV. The coupling is eQVzz, for the ground level's tabulated quadrupole moment Q of +3886 mb (Stone, IAEA, INDC(NDS)-0833, 2021).", "The isomer shift is against NpAl₂, from the density at the nucleus by a straight line that is fitted to the measured shifts of 6 sites. So few sites, of which only one is in a metal, make the known error itself unsure. The one of Np(VI) was missed by 16 mm/s when it was left out of the fit. We haven't compared this nucleus's calculated couplings with measured ones.", "Spin–orbit coupling is left out, which can move the gradients at and beside Tl and Np. In our tests it moved some heavy elements' by next to nothing, and Bi's in Bi₂Se₃ by over half.", "The gradients are those of the magnetic state, whose order, uneven filling of the orbitals or slight distortion can give a site a gradient or an asymmetry that the structure's symmetry forbids.", "The remaining notes are on the crystal's structure and ground state.", "A partly filled 5f shell has several states in r²SCAN, and a calculation can end in one that is up to 0.1 eV per atom above the lowest, with another gap and another ranking of the magnetic orders.", "The ground state's moments on neptunium are the spins alone, without the orbital moments that spin–orbit coupling brings. The real moments on neptunium, and their order, may be quite different, or they may vanish.", "r²SCAN puts the filled 5f levels of neptunium too high and the empty ones too low, so the real gap may be much wider than r²SCAN's.", "The ground state's band edges weren't searched for again with spin–orbit coupling, so its gap with that may be too wide. The ground state's two gaps alone don't show whether spin–orbit coupling has inverted the bands.", "r²SCAN+rVV10 can choose the wrong magnetic order, or give one to a crystal that really has none."], "structure": {"cell": {"a": 7.257, "b": 12.489, "c": 7.97, "beta": 107.5}, "sites": [["Tl", "2a", 0, 0, 0], ["Tl", "4g", 0, 0.3285, 0], ["Ca", "4h", 0, 0.165, 0.5], ["Np", "2d", 0, 0.5, 0.5], ["Se", "4i", 0.2596, 0, 0.7173], ["Se", "8j", 0.225, 0.344, 0.7073]], "relaxed_in": "r²SCAN+rVV10", "starting_structure": "a calculated one from the Alexandria database"}, "values": {"sites": {"Np": {"isomer_shift_mm_per_s": -13, "quadrupole_coupling_mm_per_s": null}}}, "ground_state": {"method": "r²SCAN+rVV10", "program": "dft", "energy_above_hull_meV_per_atom": 47, "magnetic_order": "antiferromagnetic"}, "notes_on_the_results": {"notes": ["At Np the calculation gives a quadrupole coupling eQVzz of +9.80 mm/s, from Vzz = +5.01 at 60° to its shortest bond (to Se) and η = 0.65, with Vzz in 10²¹ V/m².", "No quadrupole coupling is given as a value, since the f shell may be partly filled, and this calculation can't be relied on for which of its orbitals are filled.", "No hyperfine field is given, since at Np it usually comes mostly from the 5f electrons' orbital moment, which needs spin–orbit coupling."]}, "run_times": {"this_property": ["r²SCAN+rVV10 single point with electric field gradients (24 atoms, 147 k-points, spin-polarised, 800 eV cutoff): 26 min on 32 vCPUs (Intel Xeon)."]}}